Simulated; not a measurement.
{"formula": "LiBeBO3", "space_group": "P-1", "property": "infrared spectrum", "method": {"name": "r²SCAN, from the harmonic vibrations at Γ and the Born charges", "program": "dft", "known_error": "In our tests of r²SCAN on 200 measured infrared and Raman lines of 41 crystals, half of the frequencies were within 1.6% and nine in ten within 7%, soft ones worst, but no intensity was compared with a measurement."}, "notes": ["By symmetry, the optical modes are 18Ag, seen in Raman spectra alone; and 15Au, seen in infrared spectra alone.", "Only a few kinds of bond are examined in naming a mode's motion, so it may also stretch others.", "The lines are at their harmonic, transverse frequencies. Stability away from Γ wasn't calculated. Intensities are areas, averaged over directions and for a mole of the formula as it's written. A relative one has the largest as 100, and is null where symmetry forbids the line. Only the main shares of the kinetic energy are given.", "The remaining notes are on the crystal's structure and ground state.", "The gap in r²SCAN is typically 20 to 30% too narrow, by our tests."], "structure": {"cell": {"a": 4.605, "b": 4.667, "c": 5.851, "alpha": 68.27, "beta": 72.17, "gamma": 61.12}, "sites": [["Li", "2i", 0.2441, 0.1299, 0.1617], ["Be", "2i", 0.142, 0.2733, 0.6568], ["B", "2i", 0.4293, 0.598, 0.7313], ["O", "2i", 0.1692, 0.9016, 0.7404], ["O", "2i", 0.2434, 0.4224, 0.3398], ["O", "2i", 0.3755, 0.3108, 0.7927]], "relaxed_in": "r²SCAN", "starting_structure": "a measured one from the Crystallography Open Database"}, "values": {"infrared_active_lines": 15, "strongest_line_cm-1": 1334, "its_intensity_km_per_mol": 1092, "total_intensity_km_per_mol": 4724, "highest_polar_longitudinal_frequency_cm-1": 1509, "lines": [{"frequency_cm-1": 151, "symmetry": "Ag", "relative_intensity": null, "raman_active": true, "kinetic_energy": "O 76%", "motion": "shifts BO₃ groups"}, {"frequency_cm-1": 184, "symmetry": "Ag", "relative_intensity": null, "raman_active": true, "kinetic_energy": "O 77%", "motion": "shifts BO₃ groups"}, {"frequency_cm-1": 210, "symmetry": "Au", "relative_intensity": 4, "raman_active": false, "kinetic_energy": "O 85%", "motion": "turns BO₃ groups"}, {"frequency_cm-1": 263, "symmetry": "Ag", "relative_intensity": null, "raman_active": true, "kinetic_energy": "O 75%", "motion": "turns BO₃ groups"}, {"frequency_cm-1": 271, "symmetry": "Ag", "relative_intensity": null, "raman_active": true, "kinetic_energy": "O 78%"}, {"frequency_cm-1": 354, "symmetry": "Au", "relative_intensity": 0, "raman_active": false, "kinetic_energy": "O 92%", "motion": "turns BO₃ groups"}, {"frequency_cm-1": 358, "symmetry": "Ag", "relative_intensity": null, "raman_active": true, "kinetic_energy": "Li 83%"}, {"frequency_cm-1": 369, "symmetry": "Au", "relative_intensity": 21, "raman_active": false, "kinetic_energy": "Li 65%, O 33%"}, {"frequency_cm-1": 399, "symmetry": "Ag", "relative_intensity": null, "raman_active": true, "kinetic_energy": "O 76%, Li 18%", "motion": "turns BO₃ groups"}, {"frequency_cm-1": 418, "symmetry": "Au", "relative_intensity": 15, "raman_active": false, "kinetic_energy": "Li 82%"}, {"frequency_cm-1": 421, "symmetry": "Ag", "relative_intensity": null, "raman_active": true, "kinetic_energy": "O 75%"}, {"frequency_cm-1": 446, "symmetry": "Ag", "relative_intensity": null, "raman_active": true, "kinetic_energy": "Li 69%, O 27%"}, {"frequency_cm-1": 487, "symmetry": "Au", "relative_intensity": 6, "raman_active": false, "kinetic_energy": "O 54%, Li 41%"}, {"frequency_cm-1": 524, "symmetry": "Au", "relative_intensity": 5, "raman_active": false, "kinetic_energy": "Li 52%, O 41%"}, {"frequency_cm-1": 524, "symmetry": "Ag", "relative_intensity": null, "raman_active": true, "kinetic_energy": "Be 72%"}, {"frequency_cm-1": 547, "symmetry": "Ag", "relative_intensity": null, "raman_active": true, "kinetic_energy": "Li 81%, O 16%"}, {"frequency_cm-1": 599, "symmetry": "Ag", "relative_intensity": null, "raman_active": true, "kinetic_energy": "O 73%", "motion": "bends BO₃ groups"}, {"frequency_cm-1": 603, "symmetry": "Au", "relative_intensity": 11, "raman_active": false, "kinetic_energy": "Be 52%, O 35%"}, {"frequency_cm-1": 621, "symmetry": "Au", "relative_intensity": 46, "raman_active": false, "kinetic_energy": "O 53%, Be 34%"}, {"frequency_cm-1": 647, "symmetry": "Au", "relative_intensity": 10, "raman_active": false, "kinetic_energy": "O 50%, Be 26%, B 22%", "motion": "bends BO₃ groups"}, {"frequency_cm-1": 689, "symmetry": "Ag", "relative_intensity": null, "raman_active": true, "kinetic_energy": "O 64%, Be 25%", "motion": "bends BO₃ groups"}, {"frequency_cm-1": 711, "symmetry": "Au", "relative_intensity": 27, "raman_active": false, "kinetic_energy": "B 45%, O 37%, Be 18%", "motion": "bends BO₃ groups"}, {"frequency_cm-1": 757, "symmetry": "Ag", "relative_intensity": null, "raman_active": true, "kinetic_energy": "Be 56%, O 25%, B 18%", "motion": "stretches Be–O"}, {"frequency_cm-1": 770, "symmetry": "Au", "relative_intensity": 41, "raman_active": false, "kinetic_energy": "Be 47%, O 39%", "motion": "stretches Be–O"}, {"frequency_cm-1": 790, "symmetry": "Ag", "relative_intensity": null, "raman_active": true, "kinetic_energy": "B 53%, O 35%", "motion": "bends BO₃ groups"}, {"frequency_cm-1": 844, "symmetry": "Au", "relative_intensity": 54, "raman_active": false, "kinetic_energy": "Be 64%, O 35%", "motion": "stretches Be–O"}, {"frequency_cm-1": 873, "symmetry": "Ag", "relative_intensity": null, "raman_active": true, "kinetic_energy": "Be 62%, O 36%", "motion": "stretches Be–O"}, {"frequency_cm-1": 980, "symmetry": "Au", "relative_intensity": 13, "raman_active": false, "kinetic_energy": "O 87%", "motion": "stretches B–O"}, {"frequency_cm-1": 1010, "symmetry": "Ag", "relative_intensity": null, "raman_active": true, "kinetic_energy": "O 90%", "motion": "stretches B–O symmetrically"}, {"frequency_cm-1": 1231, "symmetry": "Au", "relative_intensity": 78, "raman_active": false, "kinetic_energy": "B 73%, O 25%", "motion": "stretches B–O antisymmetrically"}, {"frequency_cm-1": 1238, "symmetry": "Ag", "relative_intensity": null, "raman_active": true, "kinetic_energy": "B 69%, O 29%", "motion": "stretches B–O antisymmetrically"}, {"frequency_cm-1": 1334, "symmetry": "Au", "relative_intensity": 100, "raman_active": false, "kinetic_energy": "B 72%, O 27%", "motion": "stretches B–O antisymmetrically"}, {"frequency_cm-1": 1337, "symmetry": "Ag", "relative_intensity": null, "raman_active": true, "kinetic_energy": "B 72%, O 28%", "motion": "stretches B–O antisymmetrically"}]}, "ground_state": {"method": "r²SCAN", "program": "dft", "energy_above_hull_meV_per_atom": 10, "magnetic_order": "none"}, "notes_on_the_results": {"notes": ["The Born charges, as means over directions and each element's atoms, are 1.05 for Li, 1.89 for Be, 2.09 for B and −1.68 for O. A line's dipole needn't follow from the mean Born charges, since their principal values run from 0.92 to 2.71 for B and from −2.50 to −0.99 for O."]}, "run_times": {"this_property": ["r²SCAN DFPT Γ-point phonons, permittivity and Born charges with their ground state (12 atoms, 100 k-points, further k-points of its own for the field's response): 29 s on 16 vCPUs (Intel Xeon)."]}}